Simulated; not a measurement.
{"formula": "BaMg2Ag2In2", "space_group": "R-3m", "property": "plasma frequency and Fermi velocity", "method": {"name": "r²SCAN", "program": "The DFT code and BoltzTraP2 26.3.1", "known_error": "In our tests on 28 metals, its plasma frequencies missed the measured ones by 13% in the median and were mostly too high, most of all in the magnets Fe and FeSn, at 1.7 and 2.6 times the measured."}, "notes": ["BoltzTraP2 interpolated the bands from 319 irreducible k-points. The sums over the Fermi surface are at 300 K, without spin–orbit coupling. The plasma frequency is Drude's, unscreened. All electrons are taken to have one mean free path λ, which isn't calculated. Correlations that make electrons heavier are left out."], "values": {"plasma_frequency_eV": 4.62, "rms_fermi_velocity_1e5_m_per_s": 7.74, "resistivity_times_mean_free_path_1e-16_ohm_m2": 19.1, "lowest_plasma_frequency_eV": 2.25, "highest_plasma_frequency_eV": 5.43, "resistivity_times_mean_free_path_along_best_axis_1e-16_ohm_m2": 14.1, "resistivity_times_mean_free_path_along_worst_axis_1e-16_ohm_m2": 67.7}, "structure": {"cell": {"a": 4.722, "c": 28.4}, "sites": [["Ba", "3a", 0, 0, 0], ["Mg", "6c", 0, 0, 0.1407], ["Ag", "6c", 0, 0, 0.448], ["In", "6c", 0, 0, 0.2496]], "relaxed_in": "r²SCAN", "starting_structure": "a calculated one from the Alexandria database"}, "ground_state": {"method": "r²SCAN", "program": "dft", "energy_above_hull_meV_per_atom": 94, "magnetic_order": "none"}, "notes_on_the_results": {"notes": ["The plasma frequency is 5.43 eV in the ab plane and 2.25 along c, with a root mean square of 4.62. On their own k-mesh, these sums have 0.36 states per eV and atom at the Fermi level.", "The resistivity times λ is 14.1 × 10⁻¹⁶ Ω m² in the ab plane and 67.7 along c, with a harmonic mean of 19.1."]}, "run_times": {"this_property": ["r²SCAN single point with band energies (7 atoms, 338 k-points, bands at 50 k-points): 17 s on 4 vCPUs (Intel Xeon).", "r²SCAN single point with band energies, 4 runs (7 atoms, 338 k-points): from 9 s to 15 s (both of those: bands at 320 k-points) on 16 vCPUs, summing to 46 s.", "BoltzTraP2, band interpolation and Boltzmann transport, 3 runs (7 atoms, 6 bands): from 16 s (50 irreducible k-points) to 19 s (144 irreducible k-points) on 4 vCPUs (AMD EPYC), summing to 51 s.", "Together these used 17 vCPU-minutes."]}}